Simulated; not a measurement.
{"formula": "Ca2Pt6GaB", "space_group": "R-3m", "property": "electric field gradients and quadrupole couplings", "method": {"name": "r²SCAN", "program": "dft", "known_error": "These runs use's own PAW data, which differ from the ground state's."}, "notes": ["The gradients are for atoms at rest. Vzz is the tensor's principal value of largest size. A coupling is the size of eQVzz/h, for the isotope's tabulated quadrupole moment Q (Stone, IAEA, INDC(NDS)-0833, 2021).", "Spin–orbit coupling is left out, which can move the gradients at and beside Pt. In our tests it moved some heavy elements' by next to nothing, and Bi's in Bi₂Se₃ by over half.", "We haven't compared a gradient at Pt with measurement, so the known error doesn't cover it."], "caution": "Some of these results are doubtful; see the notes after them.", "structure": {"cell": {"a": 5.621, "c": 19.376}, "sites": [["Ca", "6c", 0, 0, 0.2903], ["Pt", "18h", 0.1601, 0.8399, 0.103], ["Ga", "3a", 0, 0, 0], ["B", "3b", 0, 0, 0.5]], "relaxed_in": "r²SCAN", "starting_structure": "a calculated one from the Alexandria database"}, "values": {"sites": {"Ca": {"Vzz_1e21_V_per_m2": 1.11, "asymmetry": 0.0, "isotope": "43Ca", "quadrupole_coupling_size_MHz": 1.1, "highest_NQR_line_MHz": 0.235}, "Pt": {"Vzz_1e21_V_per_m2": -24.5, "asymmetry": 0.04, "Vzz_axis": "at 23° to its shortest bond (to B)"}, "Ga": {"Vzz_1e21_V_per_m2": -12.0, "asymmetry": 0.0, "isotope": "69Ga", "quadrupole_coupling_size_MHz": 49.6, "highest_NQR_line_MHz": 24.8}, "B": {"Vzz_1e21_V_per_m2": -0.31, "asymmetry": 0.0, "isotope": "11B", "quadrupole_coupling_size_MHz": 0.301, "highest_NQR_line_MHz": 0.15}}}, "ground_state": {"method": "r²SCAN", "program": "dft", "energy_above_hull_meV_per_atom": 45, "magnetic_order": "none"}, "notes_on_the_results": {"notes": ["Among the atoms of Pt, Vzz lies along 3 different directions.", "By Löwdin's projections in the DFT code, Pt's d orbitals hold 9.01 electrons, and dxy + dx²−y² − (dxz + dyz)/2 − dz² is +0.26, with z along the axis of Vzz. These counts move charge from anions to cations, so they compare only between sites with like neighbours, and to about 0.03 electron. A positive imbalance makes Vzz more positive, but uneven p orbitals, which aren't counted, often outweigh it.", "The gradient at Pt is what is left of large parts that cancel.", "At Ca, Ga and B, a coarser mesh of k-points may change the gradient by up to a quarter, or by 0.04 × 10²¹ V/m² where it is small."]}, "run_times": {"this_property": ["r²SCAN single point with electric field gradients (10 atoms, 2,560 k-points): 1.8 min on 4 vCPUs (Intel Xeon).", "r²SCAN single point with electric field gradients on a coarser k-mesh as a check (10 atoms, 1,372 k-points): 57 s on 4 vCPUs (Intel Xeon).", "r²SCAN single point (10 atoms, 675 k-points): 28 s on 4 vCPUs (AMD EPYC).", "Together these used 13 vCPU-minutes."]}}